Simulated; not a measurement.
{"step": "CH3OH* → CH3* + OH*", "covered_by": "chd*, 3 in the cell, or 1.9 a nm²", "abbreviations": {"chd": "1,3-cyclohexadiene, C6H8"}, "face": "Ru(0001)", "about": "Part of a network of reactions for the thermal atomic layer deposition of Ru on itself. The slab was cut from the crystal at rev-vdW-DF2's lattice (a = 2.711, c = 4.276 Å), and is 6.4 Å thick, with its lowest 50% of atoms held. In rev-vdW-DF2's tests of this slab with Cl, CO and an adatom, a finer k-mesh than the energies' moved an energy of adsorption by up to 0.01 eV (0.5%), a wider cell (where the site was the same) by 0.01 eV (0.6%), and more held layers by 0.07 eV (3.3%), where the percentages are of those energies' mean size.", "method": "Plane-wave PAW DFT in our DFT code. rev-vdW-DF2 made the structures and vibrations, from starts that learned potentials proposed, and r²SCAN+rVV10, optB88-vdW and RPBE are single points on those structures. optB88-vdW is close kin to rev-vdW-DF2, so their agreement shows little. RPBE has no dispersion, so it binds large fragments too weakly, to the slab and to each other. A star marks what is adsorbed. Energies are electronic, with no zero-point energy unless they say so. PET-MAD ran with D3 dispersion. The slab is Ru100, with its lowest 50 atoms held, in a cell of 1.59 nm² by 22.5 Å, with a dipole correction. Its k-mesh is 2×2 shifted for structures and 3×3 shifted for energies, which are extrapolated from a Gaussian smearing of 0.2 eV. Each energy had a search for lower electronic states. rev-vdW-DF2's also tested for a magnet, and the other methods have spin only where it found one. In a bond or a structure the slab's atoms are marked (s) and the layer's (l), and z is from the slab's highest atom under the layer alone. Atoms count as bonded within 1.22 times the sum of their covalent radii plus 0.1 Å, and hollows of different stacking aren't told apart. Wavenumbers are with the slab held still, so by the reduced mass the stretch of a bond to one of its atoms is too low, by up to about half where that atom is much the lighter. The layer is held still too, so the stretch of a heavy atom's bond to one of its light atoms can be several times too low. The layer's copies are spectators, and whatever the equation names is added to them. Every structure has that same count, which stay whole on the slab but are arranged anew, and its energy is taken against the layer alone, as its own search arranged it, which needn't be the lowest way. What is added can squeeze the spectators into the rest of a small cell, which can cost more than on a wide face at this coverage. Only a metal atom that is added, bare or in a complex, may bond to spectators, and not if one of its ligands is their like. Any other bond to one counts as another species, and so as another step. Whether such a layer would form, or last at a process's temperature, isn't tested here. Each reactant and product is at its lowest found, in a cell of its own with the whole layer.", "the_layer_alone_in_rev-vdW-DF2": {"copies_by_their_bonds": {"C to 1 Ru (×3); C to 2 Ru; H to 1 Ru": 3}}, "search": "The learned potential PET-MAD began 18 scans and 40 guesses with the bonds half made, tried tops in 112 further arrangements of the spectators, and refined the lowest. DFT tried 2 of its lowest paths, and a lower one may exist. Moves between sites, of the spectators too, are taken to be faster than the step.", "known_errors": ["Against 15 barriers of small molecules on Ru, Rh, Ir and NiAl, derived from measurements (three are those of functionals that match molecular beams, one of them RPBE), the mean absolute error was 0.41 eV (46% of the mean size) in rev-vdW-DF2, 0.50 (55%) in r²SCAN+rVV10, 0.35 (39%) in optB88-vdW and 0.16 (18%) in RPBE. On average rev-vdW-DF2 put the 7 from the gas 0.56 eV (77%) too low, the 5 splittings on the surface 0.29 eV (31%) too low and the 3 recombinations 0.28 eV (22%) too high. In rev-vdW-DF2, 29 differences between them of over 0.2 eV (0.87 on average) were 58% off, and 86% had the right sign. So rev-vdW-DF2 missed our pass mark (0.2 eV and 25%, with differences under 50% off and 85% right in sign). RPBE met it. Trends between faces are barely tested. No measured case had a halogen, a precursor or a large ligand, or was on Mo or a silicide.", "That check is of clean faces. Among spectators only two values were checked, water's binding among O on Ru and CO's barrier to burning among O on Rh (with 0.44 of a layer, against the measured 0.5), and the mean absolute error was 0.18 eV (20% of the mean size) in rev-vdW-DF2, 0.33 (37%) in r²SCAN+rVV10, 0.18 (21%) in optB88-vdW and 0.27 (30%) in RPBE. These are too few for a pass.", "A lower arrangement may exist. A fragment that is no step's reactant has seldom had such a start.", "Of 161 random states and tops on covered faces, a search twice as long from another seed found one lower by over 0.1 eV for 29 (18%), by 1.12 eV at most, and only a higher one for 25. It found one for 1 of the 2 that had none.", "In 14 random cases with no spin in the narrower cells, VASP's r²SCAN+rVV10 gave the saddles' heights over their two ends within 0.008 eV of this program's on average (1.0% of their mean size), and 0.04 eV at worst."], "outcome": "The top is a saddle that was converged on DFT's forces, with a negative curvature along its mode. DFT relaxations from its two sides gave the structures before and after it. Those could stop at 0.05 eV/Å, so either may be a shelf and no true minimum.", "top_above_the_reactants_eV": {"covered": {"rev-vdW-DF2": 1.54, "r²SCAN+rVV10": 1.41, "optB88-vdW": 1.47, "RPBE": 1.48, "range": "0.13 eV, 9% of their mean size (0.13 eV without RPBE)"}, "clean": {"rev-vdW-DF2": 1.68, "r²SCAN+rVV10": 1.83, "optB88-vdW": 1.67, "RPBE": 1.82}}, "top_above_the_free_molecule_eV": {"covered": {"rev-vdW-DF2": 0.87, "r²SCAN+rVV10": 0.7, "optB88-vdW": 0.72, "RPBE": 1.59, "range": "0.89 eV, 92% of their mean size (0.17 eV without RPBE)", "signs": "agree"}, "clean": {"rev-vdW-DF2": 0.92, "r²SCAN+rVV10": 0.91, "optB88-vdW": 0.88, "RPBE": 1.7}}, "top_above_the_products_eV": {"covered": {"rev-vdW-DF2": 2.43, "r²SCAN+rVV10": 2.51, "optB88-vdW": 2.24, "RPBE": 2.07, "range": "0.44 eV, 19% of their mean size (0.27 eV without RPBE)"}, "clean": {"rev-vdW-DF2": 2.64, "r²SCAN+rVV10": 2.95, "optB88-vdW": 2.5, "RPBE": 2.38}}, "reaction_energy_eV": {"covered": {"rev-vdW-DF2": -0.89, "r²SCAN+rVV10": -1.1, "optB88-vdW": -0.77, "RPBE": -0.59, "range": "0.51 eV, 61% of their mean size (0.33 eV without RPBE)", "signs": "agree"}, "clean": {"rev-vdW-DF2": -0.96, "r²SCAN+rVV10": -1.12, "optB88-vdW": -0.83, "RPBE": -0.56}}, "rise_of_the_top_from_the_clean_face_eV": {"rev-vdW-DF2": -0.05, "r²SCAN+rVV10": -0.2, "optB88-vdW": -0.16, "RPBE": -0.11, "range": "0.15 eV, 115% of their mean size (0.15 eV without RPBE)", "signs": "agree"}, "rates": {"about": "By transition-state theory, at kT/h over the highest in free energy of the top and the two sides, with no tunnelling, diffusion or count of equivalent paths. Where two fragments meet, a constant is per site, and is to be multiplied by both coverages. The adsorbate's atoms vibrate harmonically on a rigid slab, with imaginary modes and those under 50 cm⁻¹ raised to that, which understates the entropy of what is loosely bound. They leave out the layer's own vibrations and the entropy of its arrangements.", "°C": [200, 300, 400], "forward": {"rev-vdW-DF2_zero_point_change_to_the_top_eV": -0.2, "rev-vdW-DF2_prefactor_over_the_top_at_300_°C_per_s": "4.9e+13", "log10_rate_constant_per_s": {"rev-vdW-DF2": [-0.7, 1.9, 3.8], "r²SCAN+rVV10": [0.6, 3.1, 4.8], "optB88-vdW": [0.0, 2.6, 4.4], "RPBE": [-0.1, 2.5, 4.3], "range": [1.3, 1.2, 1.0], "range_without_RPBE": [1.3, 1.2, 1.0]}}, "backward": {"rev-vdW-DF2_zero_point_change_to_the_top_eV": -0.05, "rev-vdW-DF2_prefactor_over_the_top_at_300_°C_per_s": "4.7e+14", "log10_rate_constant_per_s": {"rev-vdW-DF2": [-10.8, -6.3, -3.1], "r²SCAN+rVV10": [-11.7, -7.0, -3.6], "optB88-vdW": [-8.8, -4.6, -1.6], "RPBE": [-7.1, -3.2, -0.4], "range": [4.6, 3.8, 3.2], "range_without_RPBE": [2.9, 2.4, 2.0]}}, "from_the_gas": {"about": "Of an ideal gas that is trapped at every collision, and then either leaves or takes this step, on 15 sites a nm². It assumes a free way to where the path begins, which may be a ready hole in the layer, so the real chance may be orders of magnitude lower.", "collisions_per_site_and_s_at_10_Pa": [14000.0, 13000.0, 12000.0], "log10_chance_per_collision_if_the_way_in_is_free": {"rev-vdW-DF2": [-10.3, -8.7, -7.5], "r²SCAN+rVV10": [-8.5, -7.2, -6.3], "optB88-vdW": [-8.7, -7.4, -6.4], "RPBE": [-17.9, -15.0, -12.9], "range": [9.4, 7.8, 6.6], "range_without_RPBE": [1.8, 1.5, 1.2]}}}, "in_rev-vdW-DF2": {"apart": {"CH3OH*": "O to 1 Ru", "CH3*": "C to 3 Ru", "OH*": "O to 2 Ru"}, "along_the_path": {"before": {"eV_against_the_top_on_the_structures_mesh": -1.69, "parting_C1–O5_Å": 1.44, "bonded": "O to 1 Ru"}, "top": {"eV_against_the_top_on_the_structures_mesh": 0.0, "parting_C1–O5_Å": 2.44, "bonded": "O to 2 Ru"}, "after": {"eV_against_the_top_on_the_structures_mesh": -2.15, "parting_C1–O5_Å": 3.37, "bonded": "C to 1 Ru; O to 2 Ru"}}, "at_the_top": {"bonds_to_the_slab_Å": {"O5–Ru(s)": [2.12, 2.31]}, "own_bonds_Å": {"C1–H2": 1.09, "C1–H3": 1.09, "C1–H4": 1.09, "O5–H6": 0.98}, "bader_charge_e": -0.51, "bader_charges_e": {"C1": -0.09, "H2": 0.03, "H3": 0.02, "H4": 0.04, "O5": -1.02, "H6": 0.52}, "work_function_eV": {"the_layer_alone": 3.68, "with_it": 3.85}, "moment_of_the_cell_μB": 0.77, "wavenumbers_cm-1": "244i 26 75 106 128 158 289 333 398 529 652 684 1352 1359 3016 3186 3197 3447", "to_the_nearest_spectators_Å": ["O5–C(l) 3.01", "H2–H(l) 3.12", "H6–H(l) 3.52"], "structure_Å": "C1 0.00 0.00 3.56; H2 0.54 -0.93 3.44; H3 -0.77 0.07 4.32; H4 0.43 0.91 3.15; O5 -1.49 -0.04 1.62; H6 -1.37 -0.93 2.02; Ru(s) -2.98 0.23 -0.12; Ru(s) -0.32 0.26 -0.12; C(l) -2.23 2.76 2.47; H(l) 3.35 -1.94 2.50; H(l) -2.69 -4.15 2.51"}}, "notes": ["Some of the clean face's values are from a cell of another width.", "The top's structure and vibrations were found without spin. Its single point has spin, which lowers it by 0.16 eV in rev-vdW-DF2.", "In RPBE the reactant lies above the free molecule at this structure, so barriers and rates from that state mean little there."], "doubts": ["Some of these results are doubtful; see the notes after them."], "notes_on_the_results": {"doubts": ["The top has a force of 0.49 eV/Å in the run that gave its energy."]}, "run_times": ["a search for a fragment's layers with the learned potential PET-MAD (226 atoms): 4,389 s on 16 vCPUs (AMD EPYC).", "anneals by molecular dynamics, and relaxations with a learned potential, and not DFT (142 atoms): 111 s on one shared H100.", "relaxations with a learned potential, and not DFT (142 atoms): 1 s on one shared H100.", "rev-vdW-DF2 relaxation of a slab in our DFT code, 4 runs (142 atoms): 220 to 379 s each on 16 vCPUs (AMD EPYC).", "rev-vdW-DF2 single point on a slab in our DFT code, with a search for lower electronic states, 4 runs (142 to 148 atoms): 122 to 3,824 s each on 16 vCPUs (AMD EPYC, Intel Xeon).", "a search for a fragment's poses with the learned potential PET-MAD (106 atoms): 218 s on 16 vCPUs (AMD EPYC).", "a search for a step's saddles with the learned potential PET-MAD, 2 runs (106 to 148 atoms): 4,743 to 7,180 s each on 16 vCPUs (Intel Xeon).", "a search for a fragment's poses among spectators with the learned potential PET-MAD (148 atoms): 598 s on 16 vCPUs (AMD EPYC).", "rev-vdW-DF2 search for a saddle and its ends in our DFT code, with the learned potential PET-MAD choosing the steps, 2 runs (148 atoms): 1,929 to 2,729 s each on 16 vCPUs (Intel Xeon).", "r²SCAN+rVV10 single point on a slab in our DFT code, with a search for lower electronic states (142 atoms): 384 s on 16 vCPUs (AMD EPYC).", "optB88-vdW single point on a slab in our DFT code, with a search for lower electronic states (142 atoms): 143 s on 16 vCPUs (Intel Xeon).", "RPBE single point on a slab in our DFT code, with a search for lower electronic states (142 atoms): 170 s on 16 vCPUs (Intel Xeon).", "r²SCAN+rVV10 single point on a slab in our DFT code, with a search for lower electronic states (148 atoms): 466 s on 32 vCPUs (AMD EPYC).", "optB88-vdW single point on a slab in our DFT code, with a search for lower electronic states (148 atoms): 443 s on 32 vCPUs (Intel Xeon).", "RPBE single point on a slab in our DFT code, with a search for lower electronic states (148 atoms): 261 s on 32 vCPUs (AMD EPYC).", "rev-vdW-DF2 force constants of an adsorbate by finite differences in our DFT code (148 atoms): 1,599 s on 16 vCPUs (Intel Xeon)."]}